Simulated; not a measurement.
{"formula": "Sr2CuO2Br2", "space_group": "I4/mmm", "property": "relaxed structure and ground state", "method": {"name": "PBE0", "program": "dft", "in_general": "The crystal is relaxed with density functional theory in a plane-wave PAW code, using PBE0, a hybrid functional with a quarter of exact exchange, with spin. DFT starts from a learned potential's guess (PET-MAD or PET-OMat) where that lies near the starting structure, and from the starting structure too where the guess goes far. A few collinear magnetic orders are tried wherever a moment survives, and the relaxation keeps the starting symmetry unless such an order lowers it. All this is at 0 K, for perfectly ordered crystals, without zero-point energy, spin–orbit coupling, a Hubbard U or long-range dispersion forces. Here r²SCAN relaxes each crystal first and searches its magnetic orders. PBE0 then relaxes it again on a coarser k-mesh, and its energy is corrected to the usual mesh by the change that r²SCAN shows between the two. In HSE06, where we tested it, that leaves an error of about 2 meV per atom in an insulator, and up to 20 in a metal. Where both functionals give a crystal no moments and a gap of over 0.15 eV, and r²SCAN shows that the coarser mesh displaces its structure, that is corrected in the same way."}, "structure": {"cell": {"a": 3.973, "c": 18.898}, "sites": [["Sr", "4e", 0, 0, 0.4119], ["Cu", "2a", 0, 0, 0], ["O", "4c", 0, 0.5, 0], ["Br", "4e", 0, 0, 0.1649]], "relaxed_in": "PBE0", "starting_structure": "a calculated one from the Materials Project", "before_relaxation": {"space_group": "I4/mmm", "cell": {"a": 3.994, "c": 18.932}, "sites": [["Sr", "4e", 0, 0, 0.4101], ["Cu", "2a", 0, 0, 0], ["O", "4c", 0, 0.5, 0], ["Br", "4e", 0, 0, 0.1679]]}}, "values": {"volume_Å3_per_atom": 21.31, "density_g_per_cm3": 4.79, "formation_energy_eV_per_atom": -2.087, "band_gap_eV": 3.45, "least_direct_gap_eV": 4.18, "magnetic_order": "antiferromagnetic", "net_spin_moment_μB_per_formula_unit": 0.0, "largest_atomic_spin_moment_μB": 0.68}, "notes_on_the_results": {"notes": ["Relaxed Sr₂CuO₂Br₂: space group I4/mmm, 7 atoms in the primitive cell, 21.31 Å³ per atom, 4.79 g/cm³", "Neighbours: Sr has 4 O at 2.59 Å and 4 Br at 3.16 Å [SrO₄Br₄ square antiprism]. Cu has 4 O at 1.99 Å and 2 Br at 3.12 Å [CuO₄Br₂ octahedron, uneven bonds]. O has 2 Cu at 1.99 Å (180° apart) and 4 Sr at 2.59 Å. Br has 1 Cu at 3.12 Å and 4 Sr at 3.16 Å. The shortest Sr–Cu distance is 3.27 Å, Sr–Sr 3.33 Å and Cu–Cu 3.97 Å.", "The strongest bonds, judged by their lengths, form layers, and the shortest contact between those is Br–Br at 4.27 Å.", "Formation energy: −2.087 eV per atom, from fcc Sr (space group Fm-3m), fcc Cu (space group Fm-3m), O₂ molecules and solid Br₂ (space group Cmce).", "Magnetism: antiferromagnetic, with no net moment. Spins are opposed in all of the Cu–Cu pairs at 3.97 Å and in none at 5.62 Å. The spins form alternating (110) layers, 2.8 Å apart. The pairs that O bridges at over 140° are Cu–O–Cu at 3.97 Å (180°), all opposed. The moments within atomic spheres, whose radii are about 0.4 of each atom's shortest bond and so grow with it, are Cu ±0.68 μB. r²SCAN searched the magnetic orders from five collinear starts, and its best with opposed spins was then relaxed in PBE0, as were parallel spins. In PBE0 it lies 416 meV per Cu below them. Only one of the two has a gap, so they may differ in the state of their orbitals and not just in the coupling of their spins. Their moments differ in size, with 0.36 μB on an atom of Cu for parallel spins and 0.68 for opposed, so they may differ in their spin state too. So that difference isn't given as the energy between orders. In r²SCAN itself, the best order with opposed spins lies 78 meV per Cu below parallel spins. The parallel state has little or no gap there.", "r²SCAN had relaxed the crystal to 20.32 Å³ per atom.", "Band gap (PBE0): 3.45 eV, indirect. The least direct gap is 4.18 eV. That is in the zone of the magnetic cell, which is twice as large as the crystal's primitive cell and folds its bands. On this structure r²SCAN's gap is 0.57 eV, and its least direct gap is 1.17 eV."]}, "run_times": {"this_calculation": ["r²SCAN single point, 10 runs: from 3 s (7 atoms, 128 k-points, light settings) to 2.2 min (14 atoms, 32 k-points, spin-polarised) on 4 vCPUs (AMD EPYC), summing to 6.0 min.", "r²SCAN single point, 7 runs (14 atoms, spin-polarised): from 15 s to 95 s (both of those: 128 k-points) on 16 vCPUs, summing to 6.6 min.", "r²SCAN relaxation, 5 runs (spin-polarised): from 32 s (7 atoms, 400 k-points, 8 steps) to 3.4 min (7 atoms, 675 k-points, 7 steps) on 16 vCPUs, summing to 8.1 min.", "r²SCAN relaxation, with its SCF unconverged, 3 runs (7 atoms, spin-polarised): from 26 s (400 k-points) to 78 s (675 k-points) on 16 vCPUs (AMD EPYC), summing to 2.5 min.", "PBE0 single point, 9 runs: from 2.3 min (14 atoms, 32 k-points, spin-polarised) to 7.5 min (7 atoms, 64 k-points) on 16 vCPUs, summing to 35 min.", "PBEsol+U single point, 4 runs: from 2 s (7 atoms, 25 k-points) to 10 s (14 atoms, 15 k-points, spin-polarised) on 4 vCPUs (AMD EPYC), summing to 28 s.", "PBEsol+U search for the lowest filling of the orbitals (14 atoms, 15 k-points, spin-polarised, light settings): 4 s on 4 vCPUs (AMD EPYC).", "PBE0 relaxation, 2 runs (14 atoms, 32 k-points, spin-polarised): 19 min (7 steps) and 36 min (8 steps) on 16 vCPUs.", "r²SCAN single point with band energies, 2 runs (14 atoms, 128 k-points, spin-polarised): 27 s (bands at 99 k-points) and 30 s (bands at 41 k-points) on 16 vCPUs.", "PBE0 single point with band energies (14 atoms, 24 k-points, bands at 5 k-points, spin-polarised): 2.2 min on 16 vCPUs (AMD EPYC).", "Together these used 30 vCPU-hours."]}}